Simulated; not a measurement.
{"formula": "GaTaSe2", "space_group": "P-6m2", "property": "plasma frequency and Fermi velocity", "method": {"name": "r²SCAN", "program": "The DFT code and BoltzTraP2 26.3.1", "known_error": "In our tests on 28 metals, its plasma frequencies missed the measured ones by 13% in the median and were mostly too high, most of all in the magnets Fe and FeSn, at 1.7 and 2.6 times the measured."}, "notes": ["BoltzTraP2 interpolated the bands from 450 irreducible k-points. The sums over the Fermi surface are at 300 K, without spin–orbit coupling. The plasma frequency is Drude's, unscreened. All electrons are taken to have one mean free path λ, which isn't calculated. Correlations that make electrons heavier are left out."], "structure": {"cell": {"a": 3.41, "c": 9.047}, "sites": [["Ga", "1a", 0, 0, 0], ["Ta", "1d", "1/3", "2/3", 0.5], ["Se", "2g", 0, 0, 0.3154]], "relaxed_in": "r²SCAN", "starting_structure": "a calculated one from the Alexandria database"}, "values": {"plasma_frequency_eV": 3.4, "rms_fermi_velocity_1e5_m_per_s": 5.14, "resistivity_times_mean_free_path_1e-16_ohm_m2": 23.2, "lowest_plasma_frequency_eV": 3.01, "highest_plasma_frequency_eV": 3.57, "resistivity_times_mean_free_path_along_best_axis_1e-16_ohm_m2": 20.9, "resistivity_times_mean_free_path_along_worst_axis_1e-16_ohm_m2": 29.9}, "ground_state": {"method": "r²SCAN", "program": "dft", "energy_above_hull_meV_per_atom": 160, "magnetic_order": "none"}, "notes_on_the_results": {"notes": ["The plasma frequency is 3.57 eV in the ab plane and 3.01 along c, with a root mean square of 3.40. On their own k-mesh, these sums have 0.38 states per eV and atom at the Fermi level.", "The resistivity times λ is 20.9 × 10⁻¹⁶ Ω m² in the ab plane and 29.9 along c, with a harmonic mean of 23.2."]}, "run_times": {"this_property": ["r²SCAN single point with band energies, 5 runs (4 atoms, 720 k-points): from 15 s (bands at 72 k-points) to 24 s (bands at 320 k-points) on 4 vCPUs, summing to 93 s.", "BoltzTraP2, band interpolation and Boltzmann transport, 3 runs (4 atoms, 2 bands): from 6 s (72 irreducible k-points) to 7 s (450 irreducible k-points) on 4 vCPUs (AMD EPYC), summing to 19 s.", "Together these used 7.5 vCPU-minutes."]}}